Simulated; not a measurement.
{"formula": "LiCe2NiS5", "space_group": "Cmc2_1", "property": "band gap", "method": {"name": "HSE06, without phonons or spin–orbit coupling", "program": "dft", "known_error": "In our tests on 44 magnetic insulators of 3d metals, HSE06 missed the measured gap, mostly an edge of absorption, by 0.7 eV on average, and was usually too wide."}, "notes": ["Whether the gap is direct is judged in the zone of the magnetic cell, which is twice as large as the crystal's primitive cell and folds its bands.", "HSE06 can open a false gap in a magnetic chalcogenide, pnictide or intermetallic compound of V, Cr, Fe, Co or Ni that is really a metal, or make a real gap far too wide: in one of our tests three times the measured one.", "The remaining notes are on the crystal's structure and ground state.", "r²SCAN leaves the 4f electron of trivalent Ce at the Fermi level, which can make an insulator a metal. A partly filled 4f shell has several states in r²SCAN, and a calculation can end in one that is up to 0.1 eV per atom above the lowest.", "Without a U, r²SCAN can turn an insulating sulfide or selenide with moments into a metal, as r²SCAN did GaV₄S₈ in our tests, though most such metals had no gap in HSE06 either.", "r²SCAN can give a metal moments that are too large, or that the real one lacks, and can choose the wrong order."], "caution": "Some of these results are doubtful; see the notes after them.", "values": {"band_gap_eV": 0.13, "gap_type": "indirect", "least_direct_gap_eV": 0.21}, "structure": {"cell": {"a": 3.959, "b": 16.062, "c": 11.211}, "sites": [["Li", "4a", 0, 0.1916, 0], ["Ce", "4a", 0, 0.1292, 0.3052], ["Ce", "4a", 0, 0.124, 0.6707], ["Ni", "4a", 0, 0.4448, 0.4137], ["S", "4a", 0, 0.0254, 0.9873], ["S", "4a", 0, 0.3022, 0.6552], ["S", "4a", 0, 0.3154, 0.3324], ["S", "4a", 0, 0.3448, 0.9888], ["S", "4a", 0, 0.4963, 0.7336]], "relaxed_in": "r²SCAN", "starting_structure": "a calculated one from the Alexandria database"}, "ground_state": {"method": "r²SCAN", "program": "dft", "energy_above_hull_meV_per_atom": 58, "band_gap_eV": 0.0, "magnetic_order": "antiferromagnetic"}, "notes_on_the_results": {"notes": ["HSE06's state is the lower of two that were found with the d or f orbitals filled differently, by 5 meV per atom.", "The remaining notes are on the crystal's structure and ground state.", "In its magnetic order, a distortion shifts atoms by up to 0.01 Å, which is averaged out in the structure that is given."]}, "run_times": {"this_property": ["HSE06 single point with band energies, with its SCF unconverged (36 atoms, 20 k-points, bands at 9 k-points, spin-polarised): 6.5 min on 32 vCPUs (Intel Xeon).", "HSE06 single point with band energies, 3 runs (36 atoms, 20 k-points, spin-polarised): from 2.2 h (bands at 8 k-points) to 6.4 h (bands at 9 k-points) on 32 vCPUs (Intel Xeon), summing to 11 h.", "PBEsol+U single point, with its SCF unconverged (36 atoms, 4 k-points, spin-polarised): 5.9 min on 16 vCPUs (Intel Xeon).", "PBEsol+U single point (36 atoms, 4 k-points, spin-polarised): 9.1 min on 16 vCPUs (Intel Xeon).", "PBEsol+U single point (36 atoms, 4 k-points, spin-polarised): 80 s on 4 vCPUs (Intel Xeon).", "PBEsol+U search for the lowest filling of the orbitals (36 atoms, 4 k-points, spin-polarised, light settings): 8.6 min on 16 vCPUs (Intel Xeon).", "Together these used 372 vCPU-hours."]}}